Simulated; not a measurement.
{"formula": "MgCdO2", "space_group": "R3m", "property": "point defect", "of": {"defect": "In on Cd's site"}, "method": {"name": "DD-RSH-CAM supercell at one k-point, with the atoms held where r²SCAN left them after a search in PBEsol, and corrected for its size", "program": "VASP 6.6.1, with our DFT code for the band gap and the permittivities, and pydefect 0.10.1 for the correction", "known_error": "Seventeen donors' levels were 0.19 eV from measured ones on average, but the six deeper than 0.1 eV were 0.4 off and the worst 1.7."}, "notes": ["Charges from +1 to −1 were calculated, in a supercell of 64 atoms whose images lie 9.6 Å apart. There, at one mean-value k-point, away from Γ, VASP relaxed ten defect structures with PBEsol, and then, with r²SCAN, the best at each charge that the defect held. A relaxation stops, often at its first step in the second functional, once it is predicted to gain under 4 meV more in the first or 8 meV in the second, and that gain is counted. One that runs out of steps may have up to 50 meV left. The size correction (after Kumagai and Oba) uses a static permittivity of 7.1 to 8.0 by axis.", "Only the nearest neighbours are listed, so longer bonds may be left out.", "The remaining notes are on the crystal's structure and ground state.", "The gap of an oxide of Zn, Cd, In or tetravalent Sn in r²SCAN is often half the real one."], "caution": "Some of these results are doubtful; see the notes after them.", "structure": {"cell": {"a": 3.37, "c": 17.02}, "sites": [["Mg", "3a", 0, 0, 0], ["Cd", "3a", 0, 0, 0.4965], ["O", "3a", 0, 0, 0.3676], ["O", "3a", 0, 0, 0.8858]], "relaxed_in": "r²SCAN", "starting_structure": "a calculated one from the Alexandria database"}, "values": {"host_band_gap_eV": 3.45, "stable_charges": [1, 0], "transition_levels": [{"charges": "+1/0", "above_valence_band_eV": 3.4, "below_conduction_band_eV": 0.06, "kind": "shallow donor"}]}, "ground_state": {"method": "r²SCAN", "program": "our DFT code", "energy_above_hull_meV_per_atom": 153, "magnetic_order": "none"}, "notes_on_the_results": {"notes": ["VASP then ran DD-RSH-CAM on two of the defect's structures and on the perfect cell, with the atoms held. Those are the states that were stable in r²SCAN or might become so, and the hybrid hasn't tested any other charge. The valence-band top is the perfect cell's highest level, moved by r²SCAN's step from its k-point to the true top, and the gap of 3.5 eV is DD-RSH-CAM's by our DFT code. DD-RSH-CAM's share of exact exchange falls from 100% at short range to 25% at long range, which is the inverse of the crystal's electronic permittivity, and is half way between at 0.4 Å.", "As the Fermi level rises through the gap, the defect's charge goes from +1 to 0. (+1/0) is shallow: no deeper state of its electron was found, and a hydrogen-like model with a calculated band mass of 0.26 free-electron masses binds it by roughly 0.059 eV. No negative state was found to be stable in the gap.", "Counting from the valence-band top, the study from r²SCAN's energies, in HSE06's gap of 2.2 eV, has (+1/0) shallow, about 0.059 eV from the conduction-band bottom by a hydrogen-like model.", "At a charge of +1, it has 4 O at 2.05 to 2.10 Å, where Cd had 4 O at 2.17 to 2.19 Å.", "In DD-RSH-CAM some of the charge is in a band at a charge of 0, so that state is left out.", "At a charge of −1 the extra electrons spread widely from each of the search's usual starting structures that settled in PBEsol, whose conduction band lies too low. So four distorted starting structures were relaxed again at a k-point where that band lies 1.06 eV higher. None gave a settled structure with those electrons localised in the gap. A DX centre isn't ruled out.", "These further numbers aren't settled. A state at a charge of 0 isn't counted, since some of the charge is in a band. If it is counted, then by DD-RSH-CAM's own states, at +1 and 0, (+1/0) lies 0.01 eV inside the conduction band. The energy of so spread an electron depends on the cell. At its one k-point, the perfect crystal's lowest empty level lies 0.74 eV above the conduction-band bottom, and the electron gains up to 0.46 eV by exchange with itself.", "A shallow level's depth isn't the hybrid's own, since the model takes its mass and permittivity from the study in r²SCAN. In our tests on nine oxides of Zn, Cd or main-group metals, DD-RSH-CAM's gap was always wider than the measured one, by 0.7 eV on average. So this gap may be too wide, and levels may lie nearer one edge or both than is given.", "The remaining notes are on the crystal's structure and ground state.", "Another structure of this formula, one from OQMD in space group R-3m, lies 95 meV per atom below the crystal."]}, "run_times": {"this_property": ["Our DFT code, r²SCAN DFPT permittivity and Born charges with their ground state (4 atoms, 500 k-points, further k-points of its own for the field's response): 63 s on 4 vCPUs (Intel Xeon).", "Our DFT code, RPA@r²SCAN dielectric matrix at one q-point with its ground state (4 atoms, 16 k-points, 501 empty bands, 150 eV screening cutoff): 8 s on 4 vCPUs (Intel Xeon).", "Our DFT code, DD-RSH-CAM single point (4 atoms, 256 k-points): 17 s on 16 vCPUs (Intel Xeon).", "Our DFT code, r²SCAN single point (4 atoms, 196 k-points): 5 s on 4 vCPUs (Intel Xeon).", "Our DFT code, HSE06 single point (4 atoms, 256 k-points): 11 s on 16 vCPUs (Intel Xeon).", "Our DFT code, r²SCAN single point with band energies (4 atoms, 432 k-points, bands at 4 k-points): 5 s on 4 vCPUs (Intel Xeon).", "Our DFT code, r²SCAN DFPT Γ-point phonons, permittivity and Born charges with their ground state (4 atoms, 500 k-points, further k-points of its own for the field's response): 18 s on 16 vCPUs (Intel Xeon).", "pydefect, finite-size charge corrections, 10 runs: 2 to 4 s each on 4 vCPUs, summing to 30 s.", "Its runs, timed or not, include those on the perfect crystal, and the semilocal search for the defect's structures."]}}